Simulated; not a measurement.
{"formula": "KB3O5", "space_group": "P2_1/c", "property": "relaxed structure and ground state", "method": {"name": "B3LYP", "program": "dft", "in_general": "The crystal is relaxed with density functional theory in a plane-wave PAW code, using B3LYP, a hybrid functional that was fitted to molecules, with a fifth of exact exchange, with spin. DFT starts from a learned potential's guess (PET-MAD or PET-OMat) where that lies near the starting structure, and from the starting structure too where the guess goes far. A few collinear magnetic orders are tried wherever a moment survives, and the relaxation keeps the starting symmetry unless such an order lowers it. All this is at 0 K, for perfectly ordered crystals, without zero-point energy, spin–orbit coupling, a Hubbard U or long-range dispersion forces. Here r²SCAN relaxes each crystal first and searches its magnetic orders. B3LYP then relaxes it again on a coarser k-mesh, and its energy is corrected to the usual mesh by the change that r²SCAN shows between the two. In HSE06, where we tested it, that leaves an error of about 2 meV per atom in an insulator, and up to 20 in a metal. Where both functionals give a crystal no moments and a gap of over 0.15 eV, and r²SCAN shows that the coarser mesh displaces its structure, that is corrected in the same way."}, "structure": {"cell": {"a": 9.521, "b": 6.703, "c": 21.307, "beta": 94.04}, "sites": [["K", "4e", 0.0712, 0.0191, 0.2573], ["K", "4e", 0.2387, 0.7014, 0.5366], ["K", "4e", 0.4086, 0.68, 0.3847], ["B", "4e", 0.0184, 0.2026, 0.1122], ["B", "4e", 0.1066, 0.1387, 0.8981], ["B", "4e", 0.1431, 0.0077, 0.4193], ["B", "4e", 0.2017, 0.0776, 0.6661], ["B", "4e", 0.2539, 0.244, 0.5699], ["B", "4e", 0.3251, 0.2506, 0.9617], ["B", "4e", 0.3564, 0.6931, 0.2151], ["B", "4e", 0.4192, 0.0033, 0.2793], ["B", "4e", 0.4826, 0.2034, 0.3717], ["O", "4e", 0.0221, -0.001, 0.8687], ["O", "4e", 0.0652, 0.1614, 0.3895], ["O", "4e", 0.0839, 0.1943, 0.6687], ["O", "4e", 0.1052, 0.6866, 0.9137], ["O", "4e", 0.1214, 0.1819, 0.0639], ["O", "4e", 0.2254, 0.9263, 0.7072], ["O", "4e", 0.228, 0.0965, 0.9326], ["O", "4e", 0.2619, 0.049, 0.456], ["O", "4e", 0.2952, 0.1204, 0.6204], ["O", "4e", 0.3273, 0.8612, 0.2563], ["O", "4e", 0.3533, 0.2091, 0.0291], ["O", "4e", 0.3872, 0.0807, 0.3376], ["O", "4e", 0.3984, 0.735, 0.6539], ["O", "4e", 0.4578, 0.2355, 0.9308], ["O", "4e", 0.466, 0.5671, 0.2482]], "relaxed_in": "B3LYP", "starting_structure": "one from the Crystallography Open Database (Filatov et al., 2004), in which we moved two misplaced O atoms to complete its borate groups", "before_relaxation": {"space_group": "P2_1/c", "cell": {"a": 9.319, "b": 6.648, "c": 21.094, "beta": 94.38}, "sites": [["K", "4e", 0.0681, 0.0364, 0.2601], ["K", "4e", 0.2305, 0.6987, 0.5378], ["K", "4e", 0.4034, 0.6857, 0.3836], ["B", "4e", 0.0176, 0.2026, 0.112], ["B", "4e", 0.106, 0.1423, 0.9003], ["B", "4e", 0.1471, 0.0038, 0.4208], ["B", "4e", 0.2006, 0.0729, 0.6672], ["B", "4e", 0.255, 0.2394, 0.5708], ["B", "4e", 0.3315, 0.2496, 0.9634], ["B", "4e", 0.3526, 0.7031, 0.2159], ["B", "4e", 0.4161, 0.0157, 0.279], ["B", "4e", 0.4854, 0.2147, 0.3722], ["O", "4e", 0.0178, 0.0047, 0.8698], ["O", "4e", 0.0616, 0.157, 0.3927], ["O", "4e", 0.0824, 0.194, 0.6693], ["O", "4e", 0.1127, 0.6931, 0.9129], ["O", "4e", 0.1206, 0.1919, 0.0627], ["O", "4e", 0.2214, 0.916, 0.7075], ["O", "4e", 0.2298, 0.0962, 0.9343], ["O", "4e", 0.2695, 0.0461, 0.4576], ["O", "4e", 0.2992, 0.1155, 0.6224], ["O", "4e", 0.3292, 0.8743, 0.2507], ["O", "4e", 0.36, 0.2093, 0.0316], ["O", "4e", 0.3835, 0.098, 0.3376], ["O", "4e", 0.3934, 0.7232, 0.6542], ["O", "4e", 0.4656, 0.2299, 0.9328], ["O", "4e", 0.4668, 0.5771, 0.2489]]}}, "values": {"volume_Å3_per_atom": 12.56, "density_g_per_cm3": 2.23, "formation_energy_eV_per_atom": -2.642, "band_gap_eV": 7.1, "least_direct_gap_eV": 7.1, "magnetic_order": "none"}, "notes_on_the_results": {"notes": ["Relaxed KB₃O₅: space group P2_1/c, 108 atoms in the primitive cell, 12.56 Å³ per atom, 2.23 g/cm³", "Neighbours: K1 has 7 O (6 at 2.65 to 3.00 and 1 at 3.38 Å) [2 more O at 3.53 to 3.60 Å]. K2 has 10 O (7 at 2.84 to 2.98 and 3 at 3.35 to 3.58 Å) [2 more O at 3.92 to 3.95 Å]. K3 has 10 O at 2.77 to 3.46 Å [1 more O at 3.86 Å]. B1, B6 and B7 have 4 O at 1.47 to 1.49 Å. B2, B3, B4, B5, B8 and B9 have 3 O at 1.35 to 1.41 Å. O1, O5, O6 and O15 have 2 B at 1.35 to 1.48 Å (123 to 132° apart) and 1 K at 2.77 to 3.09 Å. O2, O8, O12 and O13 have 2 B at 1.36 to 1.47 Å (121 to 124° apart) and 2 K (1 at 2.84 to 2.98 and 1 at 3.27 to 3.51 Å). O3, O7, O11 and O14 have 2 B at 1.35 to 1.49 Å (119 to 127° apart) and 2 K at 2.65 to 2.98 Å. O4 and O9 have 2 B at 1.35 to 1.47 Å (120 to 136° apart) and 2 K at 2.93 to 3.35 Å. O10 has 2 B at 1.36 and 1.47 Å (128° apart) and 2 K at 2.66 and 3.04 Å. The shortest K–B distance is 3.13 Å and K–K 3.62 Å.", "DFT ends in this structure both from the starting structure and from a learned potential's guess. Those two relaxations were in r²SCAN, from whose result B3LYP went on.", "Formation energy: −2.642 eV per atom, from bcc K (space group Im-3m), α-rhombohedral B (space group R-3m) and O₂ molecules.", "Magnetism: no moments.", "r²SCAN had relaxed the crystal to 12.06 Å³ per atom.", "Band gap (B3LYP): 7.10 eV, direct, at Γ. On this structure r²SCAN's gap is 5.74 eV, and direct."]}, "run_times": {"this_calculation": ["The learned potential PET-MAD, first guess at the structure, which DFT may not use (108 atoms): 45 s on 4 vCPUs (AMD EPYC).", "r²SCAN single point, 5 runs (108 atoms): from 10 s (4 k-points) to 1.9 min (36 k-points) on 16 vCPUs, summing to 4.5 min.", "r²SCAN relaxation, 2 runs (108 atoms, 5 steps): 27 s (8 k-points) and 60 s (9 k-points) on 16 vCPUs.", "B3LYP relaxation (108 atoms, 4 k-points, 8 steps): 3.6 min on 32 vCPUs (AMD EPYC).", "r²SCAN single point with band energies, 2 runs (108 atoms, 8 k-points): 31 s (bands at 5 k-points) and 2.1 min (bands at 54 k-points) on 16 vCPUs (AMD EPYC).", "B3LYP single point (108 atoms, 4 k-points): 30 s on 32 vCPUs (AMD EPYC).", "Together these used 4.6 vCPU-hours."]}}